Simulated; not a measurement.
{"formula": "La2AgBiS5", "space_group": "Pnma", "property": "lattice thermal conductivity", "of": {"temperature_K": 300}, "method": {"name": "the phonons' Boltzmann equation with three-phonon, four-phonon and isotope scattering, and wave-like tunnelling between branches, on forces from r²SCAN", "program": "The DFT code, phono3py 4.13 and FourPhonon 1.3, with our own scripts for the force constants", "known_error": "In our tests near 300 K, some in PBEsol, crystals that were too anharmonic for this method or had imaginary modes came out at 0.3 to 4 times the measured value."}, "notes": ["The crystal is taken as perfectly ordered, and any mixing of its elements on one kind of site, as in a solid solution, would usually lower the conductivity, and greatly if their masses differ widely.", "An element's sites are numbered in the order in which the structure lists them.", "Wavevectors q are in the reciprocal axes of the conventional cell.", "The vibrations are calculated without spin–orbit coupling, which can shift them with such heavy atoms.", "The remaining notes are on the crystal's structure and ground state.", "r²SCAN puts Cu's and Ag's filled d levels too high, so such a compound's gap is typically 0.6 to 1.1 eV too narrow, and can close.", "With spin–orbit coupling a gap in r²SCAN is usually too narrow, so it needn't be nearer the real one than the gap without."], "caution": "Some of these results are doubtful; see the notes after them.", "values": {"conductivity_W_per_m_K": null}, "structure": {"cell": {"a": 12.074, "b": 4.033, "c": 17.684}, "sites": [["Ag", "4c", 0.1057, 0.25, 0.0061], ["La", "4c", 0.1217, 0.25, 0.405], ["La", "4c", 0.4583, 0.25, 0.3182], ["Bi", "4c", 0.2022, 0.25, 0.6375], ["S", "4c", 0.2, 0.25, 0.8817], ["S", "4c", 0.2416, 0.25, 0.2318], ["S", "4c", 0.3903, 0.25, 0.0299], ["S", "4c", 0.4214, 0.25, 0.5928], ["S", "4c", 0.49, 0.25, 0.8021]], "relaxed_in": "r²SCAN", "starting_structure": "a guess, made by putting other elements into another crystal's structure, and relaxing or resizing it with learned potentials"}, "ground_state": {"method": "r²SCAN", "program": "dft", "energy_above_hull_meV_per_atom": 0, "magnetic_order": "none"}, "notes_on_the_results": {"notes": ["The conductivity isn't settled, since at 300 K the calculated widths of its phonons are on average 8.3% of their frequencies, and we trust this perturbation theory only up to 8%. The fitted force constants give no imaginary phonon.", "The solution itself came to 0.57 W/(m K), as a mean over directions. That and the figures below may be far off, and count as no values. In our tests, crystals that were too anharmonic mostly came out at 0.4 to 0.9 times their measured conductivities, but CuI at 4 times. The force constants were fitted to the forces in 40 randomly displaced supercells, with Born charges found by perturbation theory with r²SCAN.", "By direction, the solution came to 0.39 W/(m K) along a, 0.96 along b and 0.35 along c.", "The heat capacity is 1.64 MJ/(m³ K). In displacements as large as classical thermal motion's, the cubic forces are 19% of the harmonic ones. The strongest bonds set that figure, which says little of a loosely held atom. Over all the modes, most of which carry little heat, the phonons' widths are on average 8.3% of their frequencies. Four-phonon collisions make 17% of the scattering of those that carry the heat.", "Half of the heat is carried by phonons below 79 cm⁻¹, and nine tenths below 152, in a spectrum that reaches 305. Half is carried by free paths of over 2.0 nm, in modes that hold 4.7% of the heat capacity. Half is carried by phonons that are faster than 1.2 km/s, and half by those that live longer than 1.5 ps. These medians follow whichever modes still carry the heat, so more scattering can raise them. Those figures are of the mean over directions. In the worst one, half of the heat is carried by modes that hold 1.6% of the heat capacity, and the carriers' velocities have a median component that way of 0.65 km/s, and their lifetimes a median of 1.7 ps. In the best, those are 3.4%, 1.2 km/s and 1.5 ps.", "By frequency, in steps of 20 cm⁻¹ from zero, the shares of the heat are 9, 8, 17, 16, 13, 8, 14, 5, 1 and 3%, with 5% above 200. By branch, counted from the lowest at each wavevector, the first 6 carry 4, 7, 1, 1, 1 and 1%, and the other 102 together 86%.", "These are the 8 modes with the largest shares of the heat on this mesh of 99 wavevectors, each with its number of equivalent wavevectors, its frequency, speed and lifetime, and their joint share: branch 2 at q = (0, 1/11, 0), ×2, 16 cm⁻¹, 1.9 km/s, 13 ps, 2.7%; branch 2 at q = (0, 1/11, 1/3), ×4, 19 cm⁻¹, 1.6 km/s, 7.8 ps, 2.1%; branch 1 at q = (1/3, 0, 0), ×2, 18 cm⁻¹, 1.8 km/s, 8.1 ps, 2.1%; branch 33 at q = (1/3, 2/11, 0), ×4, 90 cm⁻¹, 3.0 km/s, 1.9 ps, 1.3%; branch 45 at q = (1/3, 3/11, 1/3), ×8, 124 cm⁻¹, 2.4 km/s, 1.4 ps, 1.2%; branch 36 at q = (1/3, 2/11, 1/3), ×8, 96 cm⁻¹, 2.2 km/s, 1.6 ps, 1.2%; branch 46 at q = (1/3, 3/11, 1/3), ×8, 125 cm⁻¹, 2.4 km/s, 1.3 ps, 1.1%; branch 33 at q = (0, 2/11, 1/3), ×4, 92 cm⁻¹, 2.8 km/s, 1.6 ps, 1.1%. The modes nearest Γ also stand for the longer waves that the mesh misses, so their shares, and those of the lowest frequencies, depend on the mesh. The four-phonon rates are sampled at random, so the lifetime and share of a mode that is scattered mostly that way can be far off.", "It would be 21% higher without four-phonon scattering, 1% higher with one isotope of each element, and 1% lower by relaxation times, which treat every collision as resisting the flow. Tunnelling between modes gives 50% of it, or 0.29 W/(m K), which is left out of the shares of the heat above. Our own correction for the longest sound waves, which phono3py's mesh samples poorly, gives 3% of the conductivity. In grains of 100 nm, whose walls scatter every phonon, it is 0.56 W/(m K), or 98% as much. That includes 0.29 W/(m K) of tunnelling, which was calculated again with the walls' scattering added to the modes' widths. Of the heat in those grains, tunnelling aside, half is carried below 80 cm⁻¹ and nine tenths below 154, and the lowest three branches carry 11%. With tunnelling, the conductivity within such a grain is 0.39 W/(m K) along a, 0.94 along b and 0.35 along c. Tunnelling isn't calculated again for the mean values without four-phonon scattering and with one isotope of each element, but is held at 0.29 W/(m K).", "By the fitted force constants, the lowest optical mode at Γ is 16 cm⁻¹, moving the atoms mostly along b, with 52% of its kinetic energy on Ag, 19% on La (16% on La2), 17% on Bi and 12% on S; and the lowest mode of the waves that double the cell, at q = (0, 0, 1/2), is 14 cm⁻¹, moving the atoms mostly along b, with 37% of its kinetic energy on Ag, 26% on La (17% on La2), 21% on Bi and 15% on S. Under 40 cm⁻¹ the fit can be off by tens of cm⁻¹, and can hide a weak instability. A mode can be low because its atoms are heavy, so these shares needn't show which atom is held most loosely.", "At 300 K its phonons are strongly damped. Heat then also shifts their frequencies, which is left out, and can change the value by a third or more.", "A separate calculation of its harmonic spectrum, by frozen waves, found no imaginary mode at its own wavevectors.", "The remaining notes are on the crystal's structure and ground state.", "The ground state's band edges weren't searched for again with spin–orbit coupling, so its gap with that may be too wide."]}, "run_times": {"this_property": ["Drawing of randomly displaced supercells: 2 s on 4 vCPUs (AMD EPYC).", "r²SCAN single point, 44 runs: from 21 s (144 atoms, 2 k-points) to 3.0 min (180 atoms, 2×2×2 k-mesh) on 16 vCPUs, summing to 38 min.", "r²SCAN DFPT permittivity and Born charges with their ground state (36 atoms, 20 k-points, further k-points of its own for the field's response): 2.9 min on 16 vCPUs (AMD EPYC).", "phono3py and FourPhonon, phonon Boltzmann transport with three-phonon scattering and randomly sampled four-phonon processes, after a fit of force constants to given forces (36 atoms, 99 three-phonon q-points): 7.9 min on 16 vCPUs (AMD EPYC).", "Together these used 13 vCPU-hours."]}}